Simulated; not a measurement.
{"formula": "LuAgSi", "space_group": "P-62m", "property": "relaxed structure and formation energy", "method": {"name": "r²SCAN", "program": "dft", "known_error": "On alloys and other crystals with few anions or none in our tests, it missed measured formation enthalpies by 0.05 eV per atom and volumes by 1.5% on average. Its competing phases and elements may have used one too. Put on one zero, their energies agreed within 0.13 meV per atom in nine of ten, but about one magnetic run in fifty ended in another state."}, "notes": ["A learned potential took the relaxation's first steps, and DFT finished it. No distortion of lower symmetry was looked for, except any that an order of spins or orbitals brings, so the crystal may be unstable against one.", "The hull is built from a list of measured and predicted phases of these elements, in the same method. Most of those were relaxed by a learned potential and then loosely by DFT, which in a few left the potential's cell as it was.", "In our tests the cohesive energies of 22 transition metals missed by 0.4 eV per atom on average, and a compound carries its elements' errors in proportion.", "The states at the Fermi level are averaged over about 0.1 eV.", "A label such as Si1 counts that element's sites, in the structure's order.", "The formation energy is relative to hcp Lu (ferromagnetic in r²SCAN, unlike the real metal; the moments lower it by about 25 meV per atom), fcc Ag and diamond Si."], "values": {"formation_energy_eV_per_atom": -0.59, "energy_above_hull_meV_per_atom": 0, "cohesive_energy_eV_per_atom": 4.55, "band_gap_eV": 0.0, "states_at_fermi_level_per_eV_per_atom": 0.13, "unenhanced_sommerfeld_coefficient_mJ_per_K2_per_mol_of_atoms": 0.31, "density_g_per_cm3": 9.12, "volume_Å3_per_atom": 18.86, "magnetic_order": "none", "dimensions_of_bonding": 3, "is_polar": false, "nearest_neighbours_Å": {"Ag–Si": 2.63, "Lu–Si": 2.89}, "neighbours": {"Lu": "5 Si (1 at 2.89 and 4 at 2.92 Å), 6 Ag (2 at 3.07 and 4 at 3.25 Å) and 4 Lu at 3.59 Å", "Ag": "4 Si (2 at 2.63 and 2 at 2.69 Å), 2 Ag at 3.01 Å and 6 Lu (2 at 3.07 and 4 at 3.25 Å)", "Si1": "6 Ag at 2.69 Å and 3 Lu at 2.89 Å", "Si2": "3 Ag at 2.63 Å and 6 Lu at 2.92 Å"}, "shortest_distances_of_other_pairs_Å": {"Si–Si": 3.99}, "lowest_mixture_of_other_formulas": [{"formula": "LuSi", "space_group": "Cmcm", "share_of_atoms": 0.667, "formation_energy_eV_per_atom": -0.848, "structure_is_from": "the Materials Project"}, {"formula": "Ag", "share_of_atoms": 0.333}], "energy_above_that_mixture_meV_per_atom": -24}, "structure": {"cell": {"a": 6.908, "c": 4.108}, "sites": [["Lu", "3f", 0.4188, 0, 0], ["Ag", "3g", 0.7488, 0, 0.5], ["Si", "1a", 0, 0, 0], ["Si", "2d", "1/3", "2/3", 0.5]], "relaxed_in": "r²SCAN", "before_relaxation": {"source": "a calculated one from the Materials Project", "space_group": "P-62m", "cell": {"a": 6.901, "c": 4.116}, "sites": [["Lu", "3f", 0.4199, 0, 0], ["Ag", "3g", 0.7485, 0, 0.5], ["Si", "1a", 0, 0, 0], ["Si", "2d", "1/3", "2/3", 0.5]]}}, "notes_on_the_results": {"notes": ["Learned potentials relaxed some other structures of this formula and put them higher, and DFT didn't calculate them, so one may still be lower. The nearest are in space groups P6_3mc and P6_3/mmc, and are estimated to lie about 55 and 85 meV per atom higher.", "The relaxed crystal is itself among the listed phases, one from the Materials Project, and the Materials Project or the COD lists a sample in its space group.", "No lower state came from starting with parallel spins.", "It has no gap, as the valence and conduction bands overlap, by at least 0.33 eV."]}, "run_times": {"relaxation_and_ground_state": ["r²SCAN single point, 5 runs (9 atoms): from 11 s (225 k-points, light settings) to 24 s (588 k-points) on 4 vCPUs (AMD EPYC), summing to 91 s.", "r²SCAN relaxation (9 atoms, 243 k-points, 5 steps): 24 s on 4 vCPUs (AMD EPYC).", "r²SCAN relaxation (9 atoms, 588 k-points, 3 steps): 11 s on 16 vCPUs (AMD EPYC).", "r²SCAN single point with band energies, 2 runs (9 atoms, 360 k-points): 16 s (bands at 134 k-points) and 23 s (bands at 371 k-points) on 16 vCPUs (AMD EPYC).", "r²SCAN single point with band energies, 2 runs (9 atoms, 360 k-points): 19 s (bands at 8 k-points) and 22 s (bands at 27 k-points) on 4 vCPUs (AMD EPYC).", "Together these used 24 vCPU-minutes."]}}